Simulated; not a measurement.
{"formula": "CsMn4O8", "space_group": "C2/m", "property": "orbital make-up of the electronic states", "method": {"name": "r²SCAN+U (U = 1.7 eV on Mn), with Löwdin's projections of the states", "program": "our DFT code", "known_error": "In our tests on eleven compounds of Cr to Ni, VASP's U, which acts on other orbitals than our DFT code's, gave the d states 1 to 9 points more of the valence edge, in one made the lowest empty state another band's, and moved the d states' centre up by up to 0.4 eV and the anion's p down by up to 0.6 in the five where those were compared, while another choice of orbitals often changes a share by 10 to 60% of itself."}, "notes": ["Our DFT code projects the states on free atoms' orbitals, made orthogonal by Löwdin's method, and our own script averages over energy, so counts and shares are approximate.", "A shell's centre is the mean energy of the middle 80% of its filled states, over all its element's atoms, and its marks are the means around their 10% and 90% points. Its count includes its share of the bonds, so a formally empty shell has one too.", "What a shell has below the lowest energy that is counted, as in the 2s bands of N, O and F, is left out, so its count can be short.", "Energies are from the valence-band top, and states are counted down to −12 eV, or −17 for Cs 5p. A shell may have gaps between its marks, so its centre is a mean and needn't be a level. Weight in a distant band can pull a mark far out, and the centre too.", "The U lowers the filled states of the shell that it acts on and raises the empty ones, so these figures depend on its size.", "The shares of the highest filled and the lowest empty state are means over any states that are degenerate with them. Those within 0.3 eV can differ, since a flatter band nearby can outweigh that state.", "The rest of the states lies in shells that aren't named, such as most elements' outer s, or in no orbital, as between the atoms. Most metals' empty p shells aren't projected on, so their neighbours' counts and shares take in part of that weight.", "The empty d shell of Cs isn't projected on, so the other atoms' shares take in part of that weight.", "These states are calculated without spin–orbit coupling, which would split Cs 5p.", "The remaining notes are on the crystal's structure and ground state.", "In our tests on oxides, the gap in r²SCAN with a U missed measured ones by 0.5 eV on average, and was about as often too wide as too narrow.", "r²SCAN+U can choose the wrong magnetic order, or give one to a crystal that really has none."], "caution": "The crystal's structure or ground state is in some doubt; see the notes after the results.", "values": {"filled_shells": {"Cs 5p": {"electrons_per_atom": 6.0, "centre_eV": -7.89, "lower_mark_eV": -8.0, "upper_mark_eV": -6.9}, "Mn 3d": {"electrons_per_atom": 4.8, "centre_eV": -5.06, "lower_mark_eV": -7.2, "upper_mark_eV": -2.5}, "O 2p": {"electrons_per_atom": 4.9, "centre_eV": -4.31, "lower_mark_eV": -6.7, "upper_mark_eV": -2.3}}, "shares_within_0.3_eV_of_the_valence_band_top_percent": {"Mn 3d": 51, "O 2p": 45, "the rest": 4}, "shares_within_0.3_eV_of_the_conduction_band_bottom_percent": {"Mn 3d": 56, "O 2p": 37, "the rest": 7}, "shares_of_the_highest_filled_state_percent": {"O 2p": 51, "Mn 3d": 46, "the rest": 4}, "shares_of_the_lowest_empty_state_percent": {"Mn 3d": 59, "O 2p": 34, "the rest": 7}, "other_spins_edge_below_the_valence_band_top_eV": 1.71, "other_spins_edge_above_the_conduction_band_bottom_eV": 0.33, "top_and_bottom_have_opposite_spins": true}, "structure": {"cell": {"a": 10.14, "b": 5.711, "c": 7.946, "beta": 113.66}, "sites": [["Cs", "2a", 0, 0, 0], ["Mn", "2c", 0, 0, 0.5], ["Mn", "2d", 0, 0.5, 0.5], ["Mn", "4f", 0.25, 0.25, 0.5], ["O", "4i", 0.2074, 0, 0.6344], ["O", "4i", 0.2725, 0, 0.36], ["O", "8j", 0.0441, 0.2463, 0.3692]], "relaxed_in": "r²SCAN+U (U = 1.7 eV on Mn)", "starting_structure": "a calculated one, made by putting other elements into a structure from the Materials Project or the Crystallography Open Database and relaxing it with the learned potential PET-OMat"}, "ground_state": {"method": "r²SCAN+U", "program": "our DFT code", "energy_above_hull_meV_per_atom": 15, "magnetic_order": "ferrimagnetic", "kind_of_order_is_decided_in_this_method": false}, "notes_on_the_results": {"notes": ["The highest energy at which Cs 5p holds most of the states is −7.83 eV, with no empty range between that and the next filled states.", "The remaining notes are on the crystal's structure and ground state.", "The magnetic order is undecided, since the lowest states are too close to rank with confidence.", "The electrons with a U may settle in several states, and this is the lowest that a search found in this cell."]}, "run_times": {"this_property": ["Our DFT code, r²SCAN+U single point with density of states (13 atoms, 196 k-points, 1,152-point k-mesh for the density of states, spin-polarised): 70 s on 16 vCPUs (Intel Xeon)."]}}